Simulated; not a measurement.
{"material": "amorphous SiO₂/largely crystalline HfO₂ with an oxide layer of 50% V and 50% W", "family": "dipole layers between amorphous silica and largely crystalline hafnia", "design": {"dopant": "V", "codopant": "W", "share": 50}, "added_cations_1e14_per_cm2": {"V": 3.63, "W": 3.63}, "method": "Learned potentials made this structure. NEP89 quenched the two films, and PET-MAD relaxed them, and then, with every mass set to 25 u, melted the middle of the stack at 5000 K, held it at 3200 K for 4.5 ps, cooled it to 1400 K in 9 ps and then to 100 K, and relaxed it. r²SCAN at 500 eV (PAW, Γ point, dipole correction) then relaxed it for up to 12 steps, towards 0.12 eV/Å. Atoms tagged 0 stayed where the potentials put them, and those tagged 2 moved as one body. The undoped stacks' and crystalline oxides' values were calculated beforehand in the DFT code, with the same PAW files. A threshold shift is the vacuum step of a blank, which is the same stack with a layer of HfO₂, less this stack's. Each film's order is measured by the strongest Bragg peak of its outermost 12 cations, which is 1 in a perfect crystal. With only that many atoms, even a glass has a sizeable peak by chance. They are mostly atoms that are held during the melt, so either film can be less ordered nearer the layer. A cell counts only if a chain of bonds to oxygen joins the silica to the hafnia. By our own rule, a bond is within 1.25 times the sum of two covalent radii, or 3.1 Å for Ag, Cd, Hg, Tl, Pb, Bi and Po. This test wasn't applied to the blank's cells, or to those of the check against measurements.", "check_against_measurements": "This method missed its check: for six elements, differences between mean shifts were 0.32 V off, where 0.25 was allowed and predicting no change gives 0.44. That supports a large change's direction, and not its size. The other quantities are unchecked. No measured shift was compared for V. No measured shift was compared for W.", "limits": "There is no silicon channel, gate metal or fixed charge, and the layer was put at the interface by hand. The potentials have no explicit long-range electrostatics. PET-MAD's energies favour large dipoles more than r²SCAN's do, so it probably exaggerates differences between layers. The slab's free faces can set its gap. The melt's height is fixed by an assumed volume for each oxide, which the added thickness mostly repeats.", "zero_of_the_shifts": "The blank only adds HfO₂ to HfO₂, which should shift nothing, yet its vacuum step lies 0.26 ± 0.05 V from that of the stack with no layer, for an unknown cause. So the zero of these shifts is unsure by about that much, and those from the blank were mostly more negative than the measured ones. This layer's mean shift is negative from the blank and positive from the stack with no layer, so the calculation doesn't show which way it moves a threshold.", "threshold_shift_of_all_cells_V": {"mean": -0.227, "standard_error": 0.069, "cells": 107, "mean_from_the_stack_with_no_layer": 0.031}, "r2SCAN": {"vacuum_step_hafnia_less_silica_eV": -2.694, "slab_gap_eV": 1.324, "highest_filled_state_shares": {"O": 0.96, "Si": 0.0, "Hf": 0.0, "V": 0.03, "W": 0.0}, "lowest_empty_state_shares": {"O": 0.25, "Si": 0.0, "Hf": 0.02, "V": 0.67, "W": 0.06}, "threshold_shift_V": 1.604, "largest_force_left_eV_per_angstrom": 0.104, "dopants": {"V": {"effective_coordination_number": 3.28, "oxygen_bond_angstrom": 1.684, "share_of_its_oxygens_on_Si": 0.17, "share_of_its_oxygens_on_Hf": 0.42}, "W": {"effective_coordination_number": 3.97, "oxygen_bond_angstrom": 1.808, "share_of_its_oxygens_on_Si": 0.0, "share_of_its_oxygens_on_Hf": 0.65}}, "strongest_Bragg_peak_of_the_outermost": {"Hf": 0.9, "Si": 0.53}, "fewest_bonds_to_cut_to_part_the_films": 2, "Si_O_Si_bridges": 47, "oxygens_on_one_Si": 2, "O_O_bonds": 0}, "structure_from_the_learned_potentials": {"cell_angstrom": [10.5, 10.5, 31.0], "elements": "O O O Si O O Si Si O O O O O O Si O O Si Si O O O Si O O Si Si Si Si O O O Si Si O O O O O O O O O Si O Si O O O O O O Si Si Si O Si O Si O Si O O Si O Si Si O O O O O O O Hf Hf O O O Hf O O O Hf O Hf Hf O O O O Hf O Hf O O Hf O Hf O Hf O O Hf O Hf O O O O O O Hf O O O O Hf Hf Hf O O O O O Hf O Hf O O O Hf Hf Hf O O Hf O Hf O O O O O O O O O O O O V W O O O O V O O O W O O W O O W O V O O V O", "tags": "010101000100110001111001111100000010100001110011001100111000000011110011212111122111122221111111211112222122122221112211222111121211211221221121111111111111111111111111111111", "positions_angstrom": [[1.491, 1.993, 9.028], [2.22, 4.333, 10.421], [9.067, 2.102, 5.523], [4.881, 9.098, 11.759], [9.126, 8.83, 7.68], [2.418, 6.196, 12.307], [10.117, 4.784, 8.404], [3.852, 3.66, 6.691], [1.049, 8.034, 7.747], [5.035, 8.266, 10.391], [8.272, 7.332, 5.68], [5.706, 0.946, 8.249], [7.453, 2.159, 9.918], [0.28, 10.141, 9.212], [5.2, 6.271, 7.306], [8.322, 10.027, 5.485], [3.523, 3.583, 8.252], [0.725, 0.945, 10.02], [2.029, 4.689, 11.991], [8.547, 3.605, 11.816], [8.865, 8.916, 11.884], [2.605, 4.09, 5.779], [10.39, 8.672, 8.683], [1.803, 0.487, 11.156], [0.506, 4.322, 12.37], [8.481, 2.107, 11.186], [7.61, 9.871, 11.586], [9.668, 4.742, 11.559], [1.323, 4.971, 6.154], [8.034, 4.657, 5.876], [4.728, 7.453, 6.3], [4.507, 6.543, 8.753], [7.152, 0.854, 9.001], [3.943, 8.838, 6.596], [2.5, 7.758, 10.237], [4.949, 4.838, 6.602], [10.015, 4.732, 9.975], [9.481, 3.463, 7.7], [6.614, 1.457, 5.804], [8.233, 0.871, 7.782], [0.058, 4.29, 5.414], [7.324, 10.053, 9.967], [3.203, 1.343, 13.164], [3.864, 7.867, 9.381], [1.112, 4.947, 7.782], [1.286, 8.006, 6.134], [9.98, 1.714, 10.679], [3.618, 2.288, 10.583], [4.82, 10.1, 6.169], [6.773, 6.34, 7.567], [9.333, 6.28, 11.96], [10.067, 7.697, 9.91], [9.26, 3.594, 6.083], [5.319, 1.043, 6.659], [2.679, 3.062, 9.51], [3.566, 8.521, 12.552], [3.27, 1.052, 11.558], [9.29, 6.03, 7.765], [9.034, 8.709, 6.056], [0.013, 8.662, 5.406], [8.076, 6.075, 6.683], [2.578, 8.879, 5.746], [1.52, 6.485, 5.657], [8.101, 0.973, 6.159], [6.386, 9.097, 12.319], [2.323, 7.721, 11.859], [9.886, 7.751, 11.518], [0.809, 8.178, 12.197], [3.565, 8.89, 8.175], [4.25, 2.17, 6.263], [4.503, 0.088, 11.299], [7.986, 0.863, 12.095], [6.886, 5.423, 24.887], [2.771, 7.972, 18.184], [4.174, 5.66, 24.987], [1.372, 7.167, 20.195], [8.174, 4.811, 19.082], [7.526, 0.209, 16.063], [5.775, 9.644, 17.411], [4.29, 1.757, 25.027], [8.198, 0.308, 25.029], [9.298, 8.598, 16.452], [7.823, 7.067, 20.594], [3.954, 5.368, 21.228], [5.631, 5.419, 19.654], [6.955, 7.35, 24.201], [1.392, 3.616, 23.418], [5.252, 7.373, 25.42], [10.472, 3.54, 25.007], [7.898, 2.122, 19.623], [9.883, 3.519, 21.055], [7.02, 1.105, 17.978], [7.37, 7.617, 17.966], [1.677, 0.23, 19.775], [8.195, 1.532, 22.745], [2.224, 8.91, 20.594], [9.548, 9.13, 24.822], [0.792, 10.141, 17.935], [6.633, 3.662, 19.986], [10.452, 7.287, 21.725], [9.271, 1.428, 21.009], [8.014, 8.108, 25.594], [8.301, 6.233, 23.056], [9.164, 5.16, 24.581], [5.681, 2.007, 23.594], [4.131, 1.749, 20.782], [2.704, 2.167, 23.945], [4.884, 5.447, 23.172], [2.428, 0.998, 21.57], [2.32, 5.073, 24.424], [2.968, 0.049, 25.186], [8.473, 9.064, 23.112], [6.376, 3.929, 23.439], [5.429, 2.166, 19.105], [3.252, 9.374, 22.929], [4.689, 7.226, 20.833], [10.247, 6.82, 25.067], [4.163, 8.987, 24.657], [9.077, 8.812, 21.143], [4.261, 9.208, 21.167], [4.621, 3.707, 25.502], [5.482, 0.068, 25.147], [8.009, 3.347, 24.485], [0.304, 1.734, 19.647], [2.389, 6.5, 21.91], [9.228, 5.448, 21.304], [2.722, 2.342, 19.16], [9.375, 1.852, 24.364], [8.584, 10.25, 18.372], [0.196, 0.402, 24.974], [3.798, 10.496, 19.609], [1.052, 3.605, 19.833], [6.818, 0.167, 23.521], [3.854, 2.237, 17.399], [5.635, 1.796, 16.645], [2.867, 7.4, 24.882], [1.677, 0.271, 23.453], [5.033, 3.524, 21.379], [1.284, 6.878, 23.675], [5.788, 8.821, 23.254], [0.292, 1.855, 22.867], [0.018, 5.127, 23.001], [0.826, 8.846, 23.79], [5.272, 0.429, 21.718], [8.924, 5.3, 16.338], [0.041, 10.23, 21.148], [2.554, 5.994, 16.354], [6.867, 8.234, 15.177], [7.814, 2.323, 14.277], [5.178, 2.964, 14.349], [4.238, 4.285, 17.557], [3.571, 2.75, 14.125], [6.383, 7.255, 19.407], [3.252, 0.262, 17.085], [3.846, 8.547, 15.641], [2.321, 3.873, 21.52], [5.91, 0.506, 13.867], [7.421, 8.974, 16.423], [0.292, 3.799, 17.857], [7.95, 10.34, 20.9], [7.45, 4.236, 21.73], [9.049, 4.152, 17.575], [5.996, 8.925, 19.819], [2.871, 2.676, 15.697], [3.968, 9.11, 17.224], [3.003, 3.959, 13.052], [5.0, 7.09, 17.742], [3.547, 5.939, 17.723], [2.707, 5.563, 19.403], [9.869, 9.251, 17.927], [0.201, 5.519, 19.866], [10.148, 8.154, 19.294], [6.539, 1.567, 14.877], [8.11, 2.684, 17.124]]}, "structure_after_r2SCAN": {"cell_angstrom": [10.5, 10.5, 31.0], "elements": "O O O Si O O Si Si O O O O O O Si O O Si Si O O O Si O O Si Si Si Si O O O Si Si O O O O O O O O O Si O Si O O O O O O Si Si Si O Si O Si O Si O O Si O Si Si O O O O O O O Hf Hf O O O Hf O O O Hf O Hf Hf O O O O Hf O Hf O O Hf O Hf O Hf O O Hf O Hf O O O O O O Hf O O O O Hf Hf Hf O O O O O Hf O Hf O O O Hf Hf Hf O O Hf O Hf O O O O O O O O O O O O V W O O O O V O O O W O O W O O W O V O O V O", "tags": "010101000100110001111001111100000010100001110011001100111000000011110011212111122111122221111111211112222122122221112211222111121211211221221121111111111111111111111111111111", "positions_angstrom": [[1.491, 1.993, 9.028], [2.208, 4.304, 10.459], [9.067, 2.102, 5.523], [4.891, 9.116, 11.777], [9.126, 8.83, 7.68], [2.563, 6.167, 12.304], [10.117, 4.784, 8.404], [3.852, 3.66, 6.691], [1.049, 8.034, 7.747], [5.036, 8.314, 10.39], [8.272, 7.332, 5.68], [5.706, 0.946, 8.249], [7.455, 2.167, 9.916], [0.286, 10.141, 9.216], [5.2, 6.271, 7.306], [8.322, 10.027, 5.485], [3.523, 3.583, 8.252], [0.722, 0.946, 10.022], [2.03, 4.695, 12.021], [8.558, 3.612, 11.834], [8.908, 8.98, 11.909], [2.605, 4.09, 5.779], [10.39, 8.672, 8.683], [1.793, 0.493, 11.175], [0.484, 4.451, 12.395], [8.475, 2.12, 11.188], [7.624, 9.906, 11.613], [9.64, 4.786, 11.554], [1.323, 4.971, 6.154], [8.034, 4.657, 5.876], [4.728, 7.453, 6.3], [4.507, 6.543, 8.753], [7.152, 0.854, 9.001], [3.943, 8.838, 6.596], [2.517, 7.758, 10.252], [4.949, 4.838, 6.602], [10.009, 4.733, 9.98], [9.481, 3.463, 7.7], [6.614, 1.457, 5.804], [8.233, 0.871, 7.782], [0.058, 4.29, 5.414], [7.338, 10.072, 9.993], [3.167, 1.332, 13.222], [3.875, 7.872, 9.381], [1.112, 4.947, 7.782], [1.286, 8.006, 6.134], [9.972, 1.698, 10.698], [3.606, 2.289, 10.615], [4.82, 10.1, 6.169], [6.773, 6.34, 7.567], [9.244, 6.315, 11.938], [10.07, 7.716, 9.926], [9.26, 3.594, 6.083], [5.319, 1.043, 6.659], [2.682, 3.056, 9.516], [3.577, 8.525, 12.566], [3.252, 1.062, 11.598], [9.29, 6.03, 7.765], [9.034, 8.709, 6.056], [0.013, 8.662, 5.406], [8.076, 6.075, 6.683], [2.578, 8.879, 5.746], [1.52, 6.485, 5.657], [8.101, 0.973, 6.159], [6.393, 9.142, 12.35], [2.355, 7.69, 11.87], [9.876, 7.765, 11.529], [0.822, 8.072, 12.226], [3.565, 8.89, 8.175], [4.25, 2.17, 6.263], [4.51, 0.12, 11.372], [7.942, 0.912, 12.136], [6.665, 5.551, 25.285], [2.621, 8.134, 18.645], [3.952, 5.788, 25.385], [1.185, 7.295, 20.605], [7.945, 4.946, 19.414], [7.359, 0.314, 16.415], [5.628, 9.822, 17.83], [4.069, 1.886, 25.424], [7.976, 0.437, 25.427], [9.128, 8.716, 16.851], [7.631, 7.193, 20.991], [3.751, 5.486, 21.631], [5.414, 5.545, 20.03], [6.734, 7.479, 24.598], [1.17, 3.744, 23.816], [5.031, 7.501, 25.818], [10.25, 3.668, 25.404], [7.711, 2.265, 19.988], [9.681, 3.646, 21.444], [6.83, 1.26, 18.308], [7.199, 7.766, 18.386], [1.482, 0.34, 20.183], [7.982, 1.643, 23.14], [2.006, 9.04, 21.03], [9.327, 9.259, 25.22], [0.624, 10.265, 18.315], [6.438, 3.795, 20.358], [10.26, 7.409, 22.14], [9.066, 1.564, 21.39], [7.793, 8.237, 25.991], [8.08, 6.361, 23.454], [8.943, 5.288, 24.979], [5.46, 2.135, 23.991], [3.949, 1.861, 21.111], [2.483, 2.295, 24.343], [4.663, 5.575, 23.57], [2.248, 1.145, 21.946], [2.098, 5.201, 24.822], [2.747, 0.177, 25.584], [8.252, 9.192, 23.51], [6.154, 4.057, 23.837], [5.248, 2.304, 19.426], [3.037, 9.523, 23.335], [4.495, 7.344, 21.245], [10.026, 6.948, 25.464], [3.942, 9.115, 25.054], [8.905, 8.944, 21.561], [4.053, 9.323, 21.586], [4.4, 3.836, 25.899], [5.26, 0.196, 25.545], [7.788, 3.475, 24.883], [0.124, 1.85, 20.053], [2.196, 6.629, 22.321], [9.028, 5.57, 21.706], [2.549, 2.492, 19.498], [9.154, 1.98, 24.761], [8.41, 10.397, 18.719], [-0.025, 0.531, 25.372], [3.604, 10.585, 20.002], [0.862, 3.728, 20.213], [6.596, 0.295, 23.919], [3.672, 2.404, 17.648], [5.461, 1.946, 16.93], [2.646, 7.529, 25.28], [1.456, 0.399, 23.851], [4.823, 3.634, 21.751], [1.062, 7.006, 24.073], [5.567, 8.95, 23.651], [0.076, 1.994, 23.274], [-0.21, 5.247, 23.4], [0.604, 8.975, 24.187], [5.076, 0.553, 22.102], [8.738, 5.403, 16.671], [-0.149, 10.373, 21.603], [2.307, 6.22, 16.818], [6.669, 8.328, 15.62], [7.706, 2.249, 14.516], [5.077, 2.945, 14.451], [4.02, 4.442, 17.873], [3.471, 2.714, 14.239], [6.193, 7.385, 19.81], [3.098, 0.426, 17.511], [3.668, 8.715, 16.094], [2.1, 4.018, 21.918], [5.809, 0.429, 14.195], [7.256, 9.099, 16.833], [0.08, 3.944, 18.262], [7.783, 10.461, 21.248], [7.234, 4.359, 22.119], [8.842, 4.274, 17.929], [5.803, 9.045, 20.238], [2.812, 2.683, 15.851], [3.807, 9.279, 17.674], [2.889, 3.91, 13.159], [4.822, 7.253, 18.145], [3.367, 6.099, 18.129], [2.523, 5.697, 19.803], [9.7, 9.386, 18.315], [0.006, 5.652, 20.283], [9.959, 8.313, 19.712], [6.396, 1.58, 15.134], [7.935, 2.795, 17.442]]}, "notes_on_the_results": {"note": "This is one small cell. Its step scatters from cell to cell by 0.6 to 1.2 V, depending on the layer, so only the mean of many is a prediction. A state's shares are as the DFT code divides it among the atoms, and another division would give other shares. In 26 of the 107 cells in the mean, cutting 3 bonds or fewer would part the two films. The other 81 have a mean shift of −0.27 ± 0.08 V."}, "run_times": ["melt and quench of 2 cells with the learned potential PET-MAD, 64 runs (174 atoms): 2,150 to 5,982 s each on 4 vCPUs (AMD EPYC, Intel Xeon).", "r²SCAN relaxation, 128 runs (174 atoms): 134 to 1,128 s each on 16 vCPUs (AMD EPYC, Intel Xeon).", "HSE06 single point (174 atoms): 727 s on 16 vCPUs (AMD EPYC)."]}